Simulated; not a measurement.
{"formula": "CsYP2O7", "space_group": "P2_1/c", "property": "Bader charges", "method": {"name": "r²SCAN, with Bader's analysis of the density", "program": "our DFT code", "known_error": "In our tests on over 100 crystals, our DFT code's and VASP's mean charges of an element differed by 0.01 e in the median, and by about 0.3 e at most, in perchlorates, where our DFT code's match a calculation with all the electrons."}, "notes": ["A Bader charge is not an oxidation state: in a salt it's usually smaller, and in an alloy it also counts how the atoms share the space.", "Our own script averages the atoms' charges, and gives any maximum of the density on a bond between two like atoms of a non-metal or metalloid to those atoms.", "The remaining notes are on the crystal's structure and ground state.", "The gap in r²SCAN is typically 20 to 30% too narrow, by our tests."], "values": {"mean_charges_e": {"Cs": 0.91, "Y": 2.37, "P": 3.88, "O": -1.58}, "mean_basin_volumes_Å3": {"Cs": 37.1, "Y": 12.6, "P": 2.8, "O": 17.6}}, "structure": {"cell": {"a": 7.927, "b": 10.96, "c": 8.811, "beta": 104.36}, "sites": [["Cs", "4e", 0.1976, 0.1877, 0.0544], ["Y", "4e", 0.2364, 0.5989, 0.2532], ["P", "4e", 0.1305, 0.5977, 0.8214], ["P", "4e", 0.4264, 0.6309, 0.6833], ["O", "4e", 0.0042, 0.5042, 0.728], ["O", "4e", 0.084, 0.7262, 0.7587], ["O", "4e", 0.149, 0.5881, 0.9953], ["O", "4e", 0.319, 0.5633, 0.7938], ["O", "4e", 0.3275, 0.6057, 0.5159], ["O", "4e", 0.395, 0.0716, 0.7722], ["O", "4e", 0.4386, 0.7347, 0.2265]], "relaxed_in": "r²SCAN", "starting_structure": "a calculated one from the Materials Project"}, "ground_state": {"method": "r²SCAN", "program": "our DFT code", "energy_above_hull_meV_per_atom": 0, "magnetic_order": "none"}, "notes_on_the_results": {"notes": ["The basins leave out 4% of the cell, where the density is under 0.001 electrons per bohr³."]}, "run_times": {"this_property": ["Our DFT code, r²SCAN single point with Bader charges (44 atoms, 60 k-points): 35 s on 16 vCPUs (AMD EPYC)."]}}